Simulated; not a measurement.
{"formula": "Zr3In7", "space_group": "C2/m", "property": "electric field gradients and quadrupole couplings", "method": {"name": "r²SCAN", "program": "dft", "known_error": "In our tests on 74 crystals, 83 quadrupole couplings of various elements lay typically 10% from the measured ones, and within 25% four times in five, though small ones can be far off."}, "notes": ["The gradients are for atoms at rest. Vzz is the tensor's principal value of largest size. A coupling is the size of eQVzz/h, for the isotope's tabulated quadrupole moment Q (Stone, IAEA, INDC(NDS)-0833, 2021). A site's number counts its element's sites in the structure's order.", "Spin–orbit coupling is left out, which can move the gradients at and beside In. In our tests it moved some heavy elements' by next to nothing, and Bi's in Bi₂Se₃ by over half."], "caution": "Some of these results are doubtful; see the notes after them.", "structure": {"cell": {"a": 16.448, "b": 4.326, "c": 6.327, "beta": 99.05}, "sites": [["Zr", "2a", 0, 0, 0], ["Zr", "4i", 0.1884, 0, 0.594], ["In", "2c", 0, 0, 0.5], ["In", "4i", 0.2081, 0, 0.1082], ["In", "4i", 0.3928, 0, 0.7087], ["In", "4i", 0.4049, 0, 0.2037]], "relaxed_in": "r²SCAN", "starting_structure": "a calculated one from the Alexandria database"}, "values": {"sites": {"Zr1": {"Vzz_1e21_V_per_m2": 1.68, "asymmetry": 0.3, "isotope": "91Zr", "quadrupole_coupling_size_MHz": 7.13, "highest_NQR_line_MHz": 2.1}, "Zr2": {"Vzz_1e21_V_per_m2": -1.87, "asymmetry": 0.98, "isotope": "91Zr", "quadrupole_coupling_size_MHz": 7.96, "highest_NQR_line_MHz": 2.11}, "In1": {"Vzz_1e21_V_per_m2": 14.7, "asymmetry": 0.49, "Vzz_axis": "along b", "isotope": "115In", "quadrupole_coupling_size_MHz": 275, "highest_NQR_line_MHz": 44.8}, "In2": {"Vzz_1e21_V_per_m2": -10.5, "asymmetry": 0.21, "Vzz_axis": "towards a neighbouring Zr", "isotope": "115In", "quadrupole_coupling_size_MHz": 195, "highest_NQR_line_MHz": 32.5}, "In3": {"Vzz_1e21_V_per_m2": 12.6, "asymmetry": 0.34, "Vzz_axis": "at 81° to its shortest bond (to Zr)", "isotope": "115In", "quadrupole_coupling_size_MHz": 235, "highest_NQR_line_MHz": 38.8}, "In4": {"Vzz_1e21_V_per_m2": 16.6, "asymmetry": 0.04, "Vzz_axis": "at 87° to its shortest bond (to Zr)", "isotope": "115In", "quadrupole_coupling_size_MHz": 309, "highest_NQR_line_MHz": 51.5}}}, "ground_state": {"method": "r²SCAN", "program": "dft", "energy_above_hull_meV_per_atom": 13, "magnetic_order": "none"}, "notes_on_the_results": {"notes": ["By Löwdin's projections, In1's p orbital along the axis of Vzz holds 0.57 electrons, and the two across it 0.78 each on average; In3's p orbital along the axis of Vzz holds 0.60 electrons, and the two across it 0.78 each on average; In4's p orbital along the axis of Vzz holds 0.54 electrons, and the two across it 0.76 each on average. These counts move charge from anions to cations, so they compare only between sites with like neighbours, and to about 0.03 electron. In our tests such counts followed large changes of a gradient, but not always those of about 10%.", "At Zr1 and Zr2, a coarser mesh of k-points may change the gradient by up to a quarter, or by 0.04 × 10²¹ V/m² where it is small.", "Where the asymmetry is near 1, Vzz's sign and axis say little."]}, "run_times": {"this_property": ["r²SCAN single point with electric field gradients, 2 runs (10 atoms): 18 s (864 k-points) and 32 s (1,920 k-points) on 16 vCPUs (AMD EPYC).", "r²SCAN single point (10 atoms, 450 k-points): 19 s on 16 vCPUs (AMD EPYC).", "Together these used 18 vCPU-minutes."]}}